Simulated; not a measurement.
{"kind": "the pinning of a ferroelectric domain wall by a point defect", "material": "AlN", "phase": "wurtzite (P6₃mc), whose non-polar parent has flat hexagonal layers. That phase is assumed, and needn't be the stable one, nor switch in practice", "condition": "on its own relaxed lattice", "wall": "180° wall on (21-30), an IDB* with a kink every 2½ cells, whose step moves those kinks", "defect": "B in place of Al, neutral", "site": "at (0.333, 0.667, 0) of the non-polar parent's cell", "method": "Plane-wave PAW DFT at 0 K, with no applied field and no zero-point energy, in our DFT code, whose builds are named with the runs below. The main method is r²SCAN+rVV10, on whose forces the structures were relaxed. The periodic cell has 324 sites and two walls, and is 27 Å long. Its vectors are held at the clean cell's, midway through a step. The defect repeats every 8.2 Å along the wall, one to 123 Å², and every energy is for that area. One wall was put at 8 places, 1.0 Å apart. At each, the defect began on its own site, wherever the switching had carried that, and its diffusion wasn't searched. Deep in a domain the defect lies 8.5 Å or more from either wall. Each time DFT relaxed it, the learned potential PET-MAD then relaxed 11 shaken copies, and DFT tried the lowest other forms that it found, and those from the wall's other places, if any. A wall's stated distance leaves out any slide or lean of under a fifth of a step. At its lowest place, the host's moves and any empty site count from a clean cell whose wall lies only about there, which can shift them by 0.1 Å or more. A climbing elastic band joins each place to the next. It began on the clean wall's path, and on another too where PET-MAD found a lower one from other orders of the moving rows. The values in r²SCAN, PBEsol, LDA and HSE06 are single points on the main method's structures, stretched to each one's own lattice, which tend to agree better than separate relaxations would. Our DFT code's energies are on a shifted 2×2×1 k-mesh, at a cutoff of 540 eV (510 in HSE06). Its search for lower electronic states was on for each of those points, which were closed shells, without spin.", "numerical_checks": "For 55 cases in AlN, GaN and ZnO, a cell of 1.5 or 2 times the area, with longer columns, changed 54 bindings by 0.012 eV on average (7% of their mean size, and 0.15 eV at most, though some under 0.04 eV rose by half or more), and one by 0.22 eV, or 46% (GaN's N vacancy with a charge of +3, which took another form in the wider cell). But the barrier through the defect, less the clean wall's, fell in 46 of the 47 that have one, on average by about 100% of its mean size, and in nine enough to change its sign. For three defects in PbTiO₃, at 2.25 times the area, those two changes were 27% and 87%. For six at HfO₂'s Pbca wall, at twice the area, they were 7% and 104%, and for a charged vacancy the second changed sign. At another of HfO₂'s (010) walls three bindings fell by 8 to 38%, most for a charged vacancy that had held the wall partway through a step. So barriers, and such bindings, hold only for the cell that is named. Other walls of fluorites, and the niobates, hadn't been compared so. In 16 cases VASP's bindings on the same structures differed by 4% on average. Three times as many shaken copies changed none of 15 defects in AlN, HfO₂ and PbTiO₃ by over 1 meV, but shakes can miss a lower form altogether. Only fluorites can have had such starts, and the method says if they did. ", "series": ["The 180° wall on (21-30), an IDB* with a kink every 2½ cells, whose step moves those kinks, in AlN, on its own relaxed lattice, with a defect at (0.333, 0.667, 0) of the non-polar parent's cell, in a supercell of 324 sites, changing the defect", "The 180° wall on (21-30), an IDB* with a kink every 2½ cells, whose step moves those kinks, in AlN, with B in place of Al, neutral, at (0.333, 0.667, 0) of the non-polar parent's cell, changing the cell's width"], "lab_check": "No measured barrier or binding energy was found, nor any directly measured wall energy, so those are unchecked. The main method met five of six marks on walls' structure and gap, which were set beforehand. At GaN's (10-10) wall one domain's Ga layers lie 7.5 pm along c from the other's N layers, against a measured 8 ± 1 (7% less), and the wall expands by 4.7 pm, against 0 ± 4, which is the miss (1.7% of the planes' spacing; Labat et al., doi:10.1021/acsnano.5b03857). That plane is lower than (11-20), as is seen. The gap there is unchanged within 0.4%, where luminescence suggests a fall of 0.55% (arXiv:1607.04036). That met its mark only barely, so small changes of a gap shouldn't be trusted. In GaN with 31% Sc, the steps between facing columns are 2% larger for the metals, and 15% smaller for N, than those imaged in a film that its authors modelled at that share (arXiv:2312.08645).", "frame": "The wall lies in the xy plane, with the domain A above it and B below, and a step moves it upwards, so that B grows. From the non-polar parent, A's cations are shifted against its anions towards +x, and B's towards −x, and at a 90° wall both towards +z as well. A row is a line of atoms along x.", "meanings": "The binding energy is how far the lowest of the wall's places lies below the defect deep in the domain that it prefers. It's about zero or negative for a defect that repels the wall. The highest climb is the largest rise from any place to a later one as the wall passes, where steps beyond those calculated are taken to have the clean barrier.", "binding_energy_eV": {"r²SCAN+rVV10": 0.217, "r²SCAN": 0.223, "PBEsol": 0.2, "LDA": 0.197, "HSE06": 0.223}, "energy_deep_in_B_less_that_deep_in_A_eV": {"r²SCAN+rVV10": 0.0, "r²SCAN": 0.0, "PBEsol": 0.0, "LDA": 0.0, "HSE06": 0.0}, "clean_wall's_barrier_eV": {"r²SCAN+rVV10": 1.518, "r²SCAN": 1.519, "PBEsol": 1.397, "LDA": 1.448, "HSE06": 1.497}, "barrier_of_the_step_through_the_defect_upwards_and_downwards_eV": {"r²SCAN+rVV10": [1.25, 1.25], "r²SCAN": [1.245, 1.245], "PBEsol": [1.225, 1.225], "LDA": [1.286, 1.286], "HSE06": [1.274, 1.274]}, "highest_climb_to_pass_the_defect_upwards_and_downwards_eV": {"r²SCAN+rVV10": [1.736, 1.736], "r²SCAN": [1.742, 1.743], "PBEsol": [1.597, 1.596], "LDA": [1.646, 1.645], "HSE06": [1.72, 1.72]}, "agreement": "The methods agree on the sign of the defect's binding energy to the wall, and span 12% of the largest value. The methods agree on the sign of the barrier of the step through the defect, as the mean of its two directions, less the clean wall's, and span 41% of the largest value. The methods agree on the sign of the highest climb to pass the defect, in the harder direction, less the clean wall's barrier, and span 11% of the largest value.", "as_the_wall_passes": {"states": ["defect deep in A", "wall 3.4 Å below the defect", "top of band 1", "wall 2.4 Å below the defect", "top of band 2", "wall 1.4 Å below the defect", "top of band 3", "wall 0.3 Å below the defect", "top of band 4", "wall 0.7 Å above the defect", "top of band 5", "wall 1.7 Å above the defect", "top of band 6", "wall 2.7 Å above the defect", "top of band 7", "wall 3.7 Å above the defect", "defect deep in B"], "energies_eV": {"r²SCAN+rVV10": [0.0, 0.012, 1.47, -0.052, 1.27, -0.176, 1.324, -0.217, 1.033, -0.217, 1.342, -0.107, 1.364, -0.057, 1.458, 0.01, 0.0], "r²SCAN": [0.0, 0.012, 1.471, -0.051, 1.263, -0.182, 1.32, -0.223, 1.022, -0.223, 1.342, -0.106, 1.365, -0.056, 1.459, 0.01, 0.0], "PBEsol": [0.0, 0.009, 1.343, -0.057, 1.169, -0.158, 1.214, -0.199, 1.025, -0.2, 1.218, -0.114, 1.239, -0.059, 1.333, 0.008, 0.0], "LDA": [0.0, 0.009, 1.391, -0.057, 1.22, -0.155, 1.268, -0.197, 1.089, -0.197, 1.266, -0.115, 1.288, -0.061, 1.382, 0.008, 0.0], "HSE06": [0.0, 0.011, 1.446, -0.054, 1.242, -0.18, 1.296, -0.223, 1.051, -0.223, 1.313, -0.112, 1.336, -0.058, 1.433, 0.009, 0.0]}}, "in_r²SCAN+rVV10": {"clean_wall_energy_mJ_per_m2": 292, "single_domain": {"lattice_Å": {"a": 3.104, "c": 4.973}, "change_of_polarisation_as_the_wall_passes_by_Berry_phases_µC_per_cm2": 269.7}, "deep_in_A": {"B in place of Al": {"distances_to_the_nearest_counter_ions_Å": [1.66, 1.67, 1.68, 1.68, 3.14], "Bader_charge": 2.18}, "furthest_move_of_a_host_atom": "N, by 0.22 Å"}, "deep_in_B": {"B in place of Al": {"distances_to_the_nearest_counter_ions_Å": [1.66, 1.67, 1.68, 1.68, 3.14], "Bader_charge": 2.18}, "furthest_move_of_a_host_atom": "N, by 0.22 Å"}, "at_the_lowest_of_the_wall's_places": {"B in place of Al": {"distances_to_the_nearest_counter_ions_Å": [1.64, 1.64, 1.67, 1.69, 3.19], "Bader_charge": 2.2}, "furthest_move_of_a_host_atom": "N, by 0.24 Å"}}, "from_the_last_filled_level_to_the_first_empty_one_on_the_k-mesh_deep_in_A_deep_in_B_and_at_the_lowest_place_eV": {"r²SCAN+rVV10": [5.38, 5.38, 5.35], "HSE06": [6.13, 6.14, 6.11], "with_the_walls_and_no_defect": {"r²SCAN+rVV10": 5.4, "HSE06": 6.16}}, "structure_in_r²SCAN+rVV10": {"about": "The atoms within 3.9 Å of the defect at the lowest of the wall's places, in Å from it.", "atoms": ["B 0.000 0.000 0.000", "N -0.574 1.509 0.267", "N 1.644 0.005 0.039", "N -0.588 -1.057 1.151", "N -0.232 -0.556 -1.581", "Al 1.669 -0.599 -1.736", "Al 2.349 1.710 0.326", "Al 2.377 -1.180 1.310", "Al -0.062 -0.570 2.948", "Al -0.065 2.293 1.946", "Al -2.519 1.644 0.308", "Al -2.504 -1.167 1.252", "Al -0.077 -2.893 0.978", "Al -0.707 2.879 -1.095", "Al -0.772 0.562 -3.034", "Al -0.773 -2.335 -2.022", "N -3.188 -0.026 -0.027", "N 1.827 -0.593 3.012", "N 1.817 2.340 1.999", "N -0.656 1.169 3.336", "N 1.837 -2.933 1.003", "N -0.167 2.319 -2.782", "N -0.180 -3.576 -0.757", "Al -3.252 -0.627 -1.790", "N 2.287 2.929 -1.104", "N 2.297 -2.339 -2.079", "N 2.297 0.561 -3.082"]}, "run_times": ["r²SCAN+rVV10 relaxation of the unit cell in our DFT code, with starts or steps proposed by the learned potential PET-MAD, and its Berry phases (4 atoms): 26 s on 8 vCPUs (AMD EPYC).", "r²SCAN+rVV10 relaxations and elastic bands of a clean wall in our DFT code, with starts or steps proposed by the learned potential PET-MAD (108 atoms): 710 s on 8 vCPUs (AMD EPYC).", "r²SCAN+rVV10 single points in our DFT code, with a search for lower electronic states (108 atoms): 142 s on 8 vCPUs (AMD EPYC).", "r²SCAN+rVV10 relaxations and elastic bands of the clean wall in the defect's cell, in our DFT code, with starts or steps proposed by the learned potential PET-MAD (324 atoms): 7,435 s on 16 vCPUs (AMD EPYC).", "r²SCAN+rVV10 relaxations of the defect with the wall at one place, in our DFT code, with starts or steps proposed by the learned potential PET-MAD, 10 runs (324 atoms): 217 to 391 s each on 16 vCPUs (AMD EPYC, Intel Xeon).", "r²SCAN+rVV10 relaxations in our DFT code, where the defect's forms at the wall's places differed, from each other's: 9 s on 16 vCPUs (AMD EPYC).", "r²SCAN+rVV10 elastic bands of one step of the wall, in our DFT code, with starts or steps proposed by the learned potential PET-MAD, 7 runs (324 atoms): 1,570 to 3,493 s each on 16 vCPUs (AMD EPYC, Intel Xeon).", "r²SCAN+rVV10 single points in our DFT code, with a search for lower electronic states, 2 runs (324 atoms): 766 to 1,811 s each on 16 vCPUs (AMD EPYC, Intel Xeon).", "r²SCAN relaxation of the unit cell in our DFT code, with starts or steps proposed by the learned potential PET-MAD, and its Berry phases (4 atoms): 22 s on 8 vCPUs (AMD EPYC).", "r²SCAN single points in our DFT code, with a search for lower electronic states, 2 runs (324 atoms): 575 to 1,338 s each on 16 vCPUs (AMD EPYC).", "PBEsol relaxation of the unit cell in our DFT code, with starts or steps proposed by the learned potential PET-MAD, and its Berry phases (4 atoms): 20 s on 8 vCPUs (AMD EPYC).", "PBEsol single points in our DFT code, with a search for lower electronic states, 2 runs (324 atoms): 520 to 824 s each on 16 vCPUs (AMD EPYC).", "LDA relaxation of the unit cell in our DFT code, with starts or steps proposed by the learned potential PET-MAD, and its Berry phases (4 atoms): 17 s on 8 vCPUs (AMD EPYC).", "LDA single points in our DFT code, with a search for lower electronic states, 2 runs (324 atoms): 422 to 883 s each on 16 vCPUs (AMD EPYC).", "HSE06 relaxation of the unit cell in our DFT code, with starts or steps proposed by the learned potential PET-MAD (4 atoms): 19 s on 8 vCPUs (AMD EPYC).", "HSE06 single points in our DFT code, with a search for lower electronic states, 2 runs (324 atoms): 206 to 350 s each on one H200."]}